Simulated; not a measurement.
{"formula": "YScAu2Si2", "space_group": "P3m1", "property": "Mössbauer parameters", "of": {"nucleus": "197Au"}, "method": {"name": "r²SCAN", "program": "dft", "known_error": "Those of linear gold(I) were 11 to 38% too small, and those of square-planar gold(III) up to 1.9 mm/s off, most of all where the measured one is near zero."}, "notes": ["Spin–orbit coupling is left out, which can move the gradients at and beside Au. In our tests it moved some heavy elements' by next to nothing, and Bi's in Bi₂Se₃ by over half.", "The line was fitted to shifts from −1.47 to +2.45 mm/s, so one outside that range may be further off."], "values": {"sites": {"Au1": {"isomer_shift_mm_per_s": null, "quadrupole_splitting_mm_per_s": 1.51, "Vzz_1e21_V_per_m2": 14.2, "asymmetry": 0, "Vzz_axis": "along c (towards a neighbouring Si)"}, "Au2": {"isomer_shift_mm_per_s": null, "quadrupole_splitting_mm_per_s": 3.4, "Vzz_1e21_V_per_m2": 32.0, "asymmetry": 0, "Vzz_axis": "along c"}}}, "structure": {"cell": {"a": 4.282, "c": 7.188}, "sites": [["Y", "1a", 0, 0, 0], ["Sc", "1a", 0, 0, 0.4981], ["Au", "1b", "1/3", "2/3", 0.3043], ["Au", "1c", "2/3", "1/3", 0.7581], ["Si", "1b", "1/3", "2/3", 0.6967], ["Si", "1c", "2/3", "1/3", 0.2234]], "relaxed_in": "r²SCAN", "starting_structure": "a calculated one from the Open Quantum Materials Database"}, "ground_state": {"method": "r²SCAN", "program": "dft", "energy_above_hull_meV_per_atom": 12, "magnetic_order": "none"}, "notes_on_the_results": {"notes": ["The parameters are for atoms at rest. Velocities are for the γ ray of 77.3 keV. The splitting has the sign of eQVzz, for the ground level's tabulated quadrupole moment Q of +547 mb (Stone, IAEA, INDC(NDS)-0833, 2021). A site's number counts its element's sites in the structure's order.", "At Au1 the isomer shift comes out as +3.90 mm/s.", "At Au2 the isomer shift comes out as +4.11 mm/s.", "By Löwdin's projections in the DFT code, Au1's d orbitals hold 9.51 electrons, and dxy + dx²−y² − (dxz + dyz)/2 − dz² is −0.06, with z along the axis of Vzz; Au2's d orbitals hold 9.55 electrons, and dxy + dx²−y² − (dxz + dyz)/2 − dz² is −0.09, with z along the axis of Vzz. These counts move charge from anions to cations, so they compare only between sites with like neighbours, and to about 0.03 electron. A positive imbalance makes Vzz more positive, but uneven p orbitals, which aren't counted, often outweigh it.", "The isomer shift is against a source in Pt, from the density at the nucleus by a straight line that is fitted to the measured shifts of 12 sites. It misses those by nearly a fifth of their range, so the shift isn't given as a value."]}, "run_times": {"this_property": ["r²SCAN single point with electric field gradients (6 atoms, 4,356 k-points): 2.2 min on 4 vCPUs (Intel Xeon).", "r²SCAN single point with electric field gradients on a coarser k-mesh as a check (6 atoms, 2,025 k-points): 1.7 min on 4 vCPUs (Intel Xeon).", "r²SCAN single point (6 atoms, 972 k-points): 29 s on 4 vCPUs (AMD EPYC).", "Together these used 18 vCPU-minutes."]}}